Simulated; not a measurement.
{"series": "Ta(CH2)(CH3)*, on the clean faces of conductors", "what_changes": "the face", "about": "These values are gathered from the members' own records, and the series may have further members that aren't given here. A pair of members is compared in the methods that have both. The methods disagree on it if two put it in opposite orders, each by more than any stated margin, and it's otherwise too close to tell if one is within that margin. Signs are counted likewise. A percentage is null where the mean size is within the margin. Agreement between methods doesn't show that they're right.", "quantities": [{"quantity": "the energy of Ta(solid) + 2 CH4(g) → Ta(CH2)(CH3)* + 1.5 H2(g), in eV", "methods_and_checks": ["Plane-wave PAW DFT. rev-vdW-DF2 made the structures and vibrations, from starts that learned potentials proposed, and r²SCAN+rVV10, optB88-vdW and RPBE are single points on those structures. optB88-vdW is close kin to rev-vdW-DF2, so their agreement shows little, and RPBE has no dispersion, so it binds large fragments too weakly. A star marks what is adsorbed. Each fragment is alone in its cell on a clean face, where a film that grows is crowded and rough. Energies are electronic, with no zero-point energy unless they say so. Against 9 binding energies of H, O and small molecules on Ru, Rh and Ir, derived from measurements, the mean absolute error was 0.33 eV (29% of the mean size) in rev-vdW-DF2, 0.49 (43%) in r²SCAN+rVV10, 0.33 (29%) in optB88-vdW and 0.29 (25%) in RPBE. In rev-vdW-DF2, all of them were too strong. RPBE's error is mostly that of NH₃ and two alkanes, which it binds too weakly or not at all. In rev-vdW-DF2, 7 differences between them of over 0.2 eV (0.61 on average) were 25% off, and 100% had the right sign. So rev-vdW-DF2 missed our pass mark (0.2 eV and 25%, with differences under 50% off and 85% right in sign). Trends between faces are barely tested. No measured case had a halogen, a precursor or a large ligand, or was on Mo or a compound. In all 26 whole reactions that were checked against tabulated enthalpies (of metal halides, carbonyls and RuO₄), all four methods put the way from the gaseous precursor to the film too far uphill, by a mean 1.6 to 1.9 eV a molecule (47% to 57% of the mean size). Their spread doesn't show this error, and how it's shared among the steps is unknown."], "members": [{"member": "Al₃Ta(110)", "rev-vdW-DF2": 2.13, "r²SCAN+rVV10": 2.17, "optB88-vdW": 2.06, "RPBE": 2.63}, {"member": "TaSi₂(10-12)", "rev-vdW-DF2": 0.99, "r²SCAN+rVV10": 0.76, "optB88-vdW": 0.99, "RPBE": 1.48}, {"member": "ε-TaN(10-11)", "note": "In DFT 2 of its 4 starts didn't stay whole, and the lowest of those became Ta(CH3)(CH)* + H*, so this minimum may be a high and short-lived one, whose energy is no guide to how strongly the face binds it.", "rev-vdW-DF2": 0.65, "r²SCAN+rVV10": 0.66, "optB88-vdW": 0.62, "RPBE": 1.67}], "agreement": {"margin": 0.05, "all methods but RPBE": {"on_each_member's_sign": {"agree": 3, "disagree": 0}, "on_each_pair's_order": {"agree": 3, "disagree": 0}}, "all methods": {"on_each_member's_sign": {"agree": 3, "disagree": 0}, "on_each_pair's_order": {"agree": 2, "disagree": 1}}, "r²SCAN+rVV10 against rev-vdW-DF2": {"on_each_member's_sign": {"agree": 3, "disagree": 0}, "on_each_pair's_order": {"agree": 3, "disagree": 0}, "mean_difference": -0.06, "mean_absolute_difference_as_percent_of_the_mean_size": 7.4, "mean_absolute_difference_in_changes_between_members_as_percent_of_their_mean_size": 18.2}, "optB88-vdW against rev-vdW-DF2": {"on_each_member's_sign": {"agree": 3, "disagree": 0}, "on_each_pair's_order": {"agree": 3, "disagree": 0}, "mean_difference": -0.0333, "mean_absolute_difference_as_percent_of_the_mean_size": 2.7, "mean_absolute_difference_in_changes_between_members_as_percent_of_their_mean_size": 4.7}, "RPBE against rev-vdW-DF2": {"on_each_member's_sign": {"agree": 3, "disagree": 0}, "on_each_pair's_order": {"agree": 2, "disagree": 1}, "mean_difference": 0.67, "mean_absolute_difference_as_percent_of_the_mean_size": 53.3, "mean_absolute_difference_in_changes_between_members_as_percent_of_their_mean_size": 35.8}}}]}